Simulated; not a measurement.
{"formula": "Pt5Au", "space_group": "P4/mmm", "property": "magnetic ground state among collinear orders", "method": {"name": "r²SCAN", "program": "dft", "known_error": "On metals with no moment on V to Ni or in an f shell in our tests, it told rightly whether a magnet has a net moment or is an antiferromagnet in 4 of 7, gave moments to 7 of 18 that have no magnetic order, and made weak magnets' moments several times too large. Its competing phases and elements may have used any of our builds. Put on one zero, their energies agreed within 0.13 meV per atom in nine of ten, but about one magnetic run in fifty ended in another state."}, "notes": ["The moments are spins alone, and a site's is that within a sphere whose radius is about 0.4 of its atom's shortest bond.", "A label such as Pt1 counts that element's sites, in the structure's order."], "caution": "Some of these results are doubtful; see the notes after them.", "values": {"magnetic_order": "ferromagnetic", "kind_of_order_is_decided_in_this_method": false, "net_moment_μB_per_formula_unit": 1.51, "magnetisation_T": 0.19, "site_moments_μB": {"Pt1": 0.43, "Pt2": 0.2, "Pt3": 0.35}, "spin_polarisation_at_fermi_level_percent": -13, "list_of_orders": [{"order": "parallel spins", "energy_meV_per_magnetic_atom": 0}, {"order": "no moments", "energy_meV_per_magnetic_atom": 0.7}, {"order": "parallel spins (0.1 μB on Pt)", "energy_meV_per_magnetic_atom": 0.8}]}, "structure": {"cell": {"a": 2.802, "c": 11.965}, "sites": [["Pt", "1a", 0, 0, 0], ["Pt", "2g", 0, 0, 0.3255], ["Pt", "2h", 0.5, 0.5, 0.1625], ["Au", "1d", 0.5, 0.5, 0.5]], "relaxed_in": "r²SCAN", "starting_structure": "a calculated one from the Alexandria database"}, "ground_state": {"method": "r²SCAN", "program": "dft", "energy_above_hull_meV_per_atom": 26}, "notes_on_the_results": {"notes": ["By their coarse meshes of k-points, the list's energies can be several meV off.", "The polarisation is averaged over about 0.1 eV, and is negative since it favours the minority spin.", "The magnetic order is undecided, since the lowest states are too close to rank with confidence. One of them has a net moment of 0.4 μB per formula unit, and the values are for another. DFT often gives a metal weak moments that the real one lacks, so this one's may not be real.", "This is the lowest state found from 31 collinear starts. The list's distances and energies, per magnetic atom, are from rougher runs with fewer k-points, on the structure relaxed from parallel spins. With the two compared states relaxed and with the full k-points, the best other state lies 4.1 meV per magnetic atom higher. The atoms that count as magnetic here are 3/5 of the Pt.", "Its bands and formation energy have no values with spin–orbit coupling, since the further runs for that didn't find the crystal's magnetic state again.", "The ground state leaves out spin–orbit coupling, which is strong on Pt, and can change or remove the moments, and with them the order and any gap."]}}